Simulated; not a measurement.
{"formula": "MgNiZn", "space_group": "Imma", "property": "optical response and colour of a metal", "method": {"name": "r²SCAN", "program": "dft", "known_error": "In our tests on 21 metals, its reflectance near 633 nm missed the measured one by 4 percentage points in the median, but by 19 to 28 in copper, TiN and AuAl₂, and in an earlier test by 38 in VN."}, "notes": ["The spectrum is that of independent particles, without local fields or spin–orbit coupling. The free electrons' damping isn't calculated, but taken as 0.1 eV. The transitions between bands are smeared by 0.1 eV, and their lifetimes, which would smooth peaks and dips, are left out.", "A reflectance is a flat surface's at normal incidence, and the colour is that of its mirror reflection in daylight. They and ε are means over polarisations. The film is free-standing and has that mean ε, and the sunlight is AM1.5G. The sphere is far smaller than the wavelength, and a value for a range is a mean over photon energy. The dip is the lowest clear local minimum from 390 to 750 nm, and its place is only rough.", "The lowest plasmon is taken as the first energy at which ε₁ rises through zero with an ε₂ under 2, or under 5 if that zero is sharp. The strongest peak of energy loss can lie far higher. Over 8 eV ε₁ often grazes zero, so the plasmon can be many eV wide, and another zero could have counted. Its energy hasn't been tested against measurement."], "structure": {"cell": {"a": 4.922, "b": 5.085, "c": 6.782}, "sites": [["Mg", "4e", 0, 0.25, 0.6341], ["Ni", "4a", 0, 0, 0], ["Zn", "4c", 0.25, 0.25, 0.25]], "relaxed_in": "r²SCAN", "starting_structure": "a calculated one from the Open Quantum Materials Database"}, "values": {"unscreened_plasma_energy_of_free_electrons_eV": 5.37, "least_unscreened_plasma_energy_over_polarisations_eV": 3.85, "polarisation_of_plasmon_and_onset": "along c", "lowest_plasmon_eV": 12.58, "interband_onset_eV": null, "reflectance_percent": {"450 nm": 56, "550 nm": 51, "633 nm": 55, "650 nm": 55}, "permittivity_at_633_nm": {"ε1": -2.1, "ε2": 16}, "dip_in_reflectance": {"wavelength_nm": 510, "reflectance_percent": 48}, "interband_ε2": {"0.5 eV": 83, "0.75 eV": 43, "1 eV": 22, "1.25 eV": 17, "1.5 eV": 14, "2 eV": 15, "3 eV": 17, "5 eV": 5.3}, "plasmonic_quality_−ε1/ε2_at_633_nm": 0.13, "colour_CIELAB": {"L*": 77, "a*": 6, "b*": -4, "C*": 7}, "sunlight_absorbed_by_an_opaque_piece_percent": 36, "daylight_through_a_10_nm_film_percent": 29, "width_of_hyperbolic_range_eV": 0.0, "absorption_of_a_small_sphere_in_water_um2_per_um3": {"400 to 700 nm": 15, "700 to 1350 nm": 5.7}, "mean_interband_ε2_from_800_to_2500_nm": 31}, "ground_state": {"method": "r²SCAN", "program": "dft", "energy_above_hull_meV_per_atom": 0, "magnetic_order": "none"}, "notes_on_the_results": {"notes": ["The free electrons' plasma energy is 5.37 eV (5.5 along a, 3.8 along b and 6.4 along c). The plasmon is given for light polarised along c, where the crystal conducts best. With the transitions between bands, the lowest plasmon lies at 12.58 eV, where that polarisation's ε₁ rises through zero and ε₂, with the free electrons' part, is 0.97.", "Up to 8 eV, the mean ε₂ of the transitions between bands has a local peak of 22 at 2.8 eV. For light polarised along c, the ε₂ of the transitions between bands is already over 1 at 0.3 eV, the lowest energy that is looked at, so no onset is given. A clear window, in which it stays under 1 just above the plasmon, is looked for only where the plasmon lies under 5 eV.", "At 633 nm, by axis, ε is −2.5 + 14i along a, 4.3 + 20i along b and −8.0 + 13i along c. Depending on the polarisation, it reflects 52% along a, 50% along b and 62% along c, a contrast of 12 points.", "Between 0.5 and 5 eV, a small sphere of it in water absorbs with its most prominent peak at 2.32 eV, where its cross-section for each volume is 17 μm² per μm³ and ε is −4.2 + 12i for the polarisation that absorbs most. By 5 eV that cross-section has risen further, to 102. The sphere's plasmon needs ε₁ near −3.5 and a small ε₂.", "From 1.49 eV to 2.79 eV, ε₁ is negative for one polarisation and positive for another. But to count as hyperbolic it has to be larger in size than ε₂ in both, and no such range is 0.05 eV wide. Within that stretch it comes nearest at 2.39 eV, where ε is 4.5 + 15i along a, 1.7 + 16i along b and −3.4 + 12i along c."]}, "run_times": {"this_property": ["r²SCAN single point with independent-particle optics (6 atoms, 9×9×9 k-mesh, 79 bands, k·p interpolation between the k-points): 79 s on 4 vCPUs (AMD EPYC)."]}}